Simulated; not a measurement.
{"formula": "ScCo3Ru3P4", "space_group": "P-6m2", "property": "Bader charges", "method": {"name": "r²SCAN, with Bader's analysis of the density", "program": "our DFT code", "known_error": "In our tests on over 100 crystals, our DFT code's and VASP's mean charges of an element differed by 0.01 e in the median, and by about 0.3 e at most, in perchlorates, where our DFT code's match a calculation with all the electrons."}, "notes": ["Sites are numbered by element in the order of the structure's list, and are given only where an element's atoms differ by 0.05 e or more.", "A Bader charge is not an oxidation state: in a salt it's usually smaller, and in an alloy it also counts how the atoms share the space.", "Our own script averages the atoms' charges, and gives any maximum of the density on a bond between two like atoms of a non-metal or metalloid to those atoms.", "Electrons between the atoms, as in an electride, count as an atom's unless the density has a maximum there.", "The remaining notes are on the crystal's structure and ground state.", "r²SCAN puts the magnetic metals Cr, Fe and Co too low in energy beside many of their compounds, so one that has been made can seem unstable, most of all where that element is among its competing phases.", "r²SCAN can give a metal moments that are too large, or that the real one lacks, and can choose the wrong order."], "caution": "The crystal's structure or ground state is in some doubt; see the notes after the results.", "values": {"mean_charges_e": {"Sc": 1.67, "Co": 0.11, "Ru": 0.03, "P": -0.52}, "charges_of_unlike_sites_e": {"P1": -0.39, "P2": -0.57}, "mean_basin_volumes_Å3": {"Sc": 10.2, "Co": 10.6, "Ru": 13.8, "P": 13.6}}, "structure": {"cell": {"a": 6.658, "c": 3.591}, "sites": [["Sc", "1a", 0, 0, 0], ["Co", "3k", 0.1984, 0.8016, 0.5], ["Ru", "3j", 0.5309, 0.4691, 0], ["P", "1c", "1/3", "2/3", 0], ["P", "3k", 0.817, 0.183, 0.5]], "relaxed_in": "r²SCAN", "starting_structure": "a calculated one, made by putting other elements into a structure from the Materials Project or the Crystallography Open Database and relaxing it with the learned potential PET-OMat"}, "ground_state": {"method": "r²SCAN", "program": "our DFT code", "energy_above_hull_meV_per_atom": 18, "magnetic_order": "antiferromagnetic", "kind_of_order_is_decided_in_this_method": false}, "notes_on_the_results": {"notes": ["The remaining notes are on the crystal's structure and ground state.", "The magnetic order is undecided, since the lowest states are too close to rank with confidence."]}, "run_times": {"this_property": ["Our DFT code, r²SCAN single point with Bader charges (22 atoms, 448 k-points, spin-polarised): 2.5 min on 16 vCPUs (AMD EPYC)."]}}